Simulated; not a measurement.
{"formula": "CoGaIO6", "space_group": "P-31c", "property": "effective masses", "method": {"name": "r²SCAN without spin–orbit coupling or phonons, as the bare bands' conductivity masses, averaged over each edge's carriers at 300 K", "program": "The DFT code and BoltzTraP2 26.3.1", "known_error": "We have no test on magnets or on bands as narrow as its holes', whose masses depend strongly on the functional, and whose real carriers often hop as small polarons."}, "notes": ["A carrier's mass is the harmonic mean over directions.", "The distance to the next band is the least at one k-point, among the states within 0.1 eV of the edge.", "The moments are held in their order, which a real crystal may have lost at 300 K. Another order, even of nearly the same energy, can halve or double a heavy mass.", "Values are capped at 50 mₑ. A heavier mass is only rough, and the interpolation's noise can make it far too light.", "The remaining notes are on the crystal's structure and ground state.", "r²SCAN can choose the wrong magnetic order, or give one to a crystal that really has none."], "caution": "Some of these results are doubtful; see the notes after them.", "values": {"electron_mass_mₑ": 0.43, "electron_masses_by_direction_mₑ": {"in the ab plane": 0.42, "along c": 0.46}, "electron_density_of_states_mass_mₑ": 0.42, "effective_density_of_conduction_states_at_300_K_per_cm3": 6.7e+18, "conduction_bottom_at": "Γ", "distance_to_the_next_conduction_band_of_its_spin_eV": 0.63, "hole_mass_mₑ": 14, "hole_masses_by_direction_mₑ": {"in the ab plane": 9.6, "along c": "over 50"}, "hole_density_of_states_mass_mₑ": 33, "effective_density_of_valence_states_at_300_K_per_cm3": 4.7e+21, "valence_top_at": "M", "distance_to_the_next_valence_band_of_its_spin_eV": 0.0}, "structure": {"cell": {"a": 5.022, "c": 8.902}, "sites": [["Co", "2b", 0, 0, 0], ["Ga", "2c", "1/3", "2/3", 0.25], ["I", "2d", "2/3", "1/3", 0.25], ["O", "12i", 0.0127, 0.3596, 0.6328]], "relaxed_in": "r²SCAN", "starting_structure": "a calculated one from the Alexandria database"}, "ground_state": {"method": "r²SCAN", "program": "dft", "energy_above_hull_meV_per_atom": 86, "magnetic_order": "antiferromagnetic"}, "notes_on_the_results": {"notes": ["Holes, whose edge lies at M: 9.59 mₑ in the ab plane and 400 along c, with a harmonic mean of 14.2. Their density-of-states mass, with all bands and valleys, is 32.8 mₑ. At the edge's own wavevector, the next band of its spin lies 0.20 eV lower. Among the states within 0.1 eV of the edge, that vertical distance falls to zero.", "The gap of these bands, 1.25 eV, is well under HSE06's, 3.05, but HSE06 can overstate the gaps of such compounds, so either may be the nearer.", "The remaining notes are on the crystal's structure and ground state.", "Without a U, the gap in r²SCAN of a compound with moments on an open d shell can be several times too narrow."]}, "run_times": {"this_property": ["r²SCAN single point with band energies, 5 runs (18 atoms, 320 k-points, spin-polarised): from 21 s (bands at 46 k-points) to 1.9 min (bands at 320 k-points) on 16 vCPUs (Intel Xeon), summing to 4.5 min.", "BoltzTraP2, band interpolation and Boltzmann transport (18 atoms, 6 bands, 300 irreducible k-points): 11 s on 4 vCPUs (AMD EPYC).", "Together these used 74 vCPU-minutes."]}}